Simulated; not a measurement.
{"formula": "C7H7ClCoN2O4", "space_group": "C2/c", "property": "band gap and magnetic moments under pressure", "method": {"name": "r²SCAN+rVV10, from cells of slightly less and more volume with the shape and atoms relaxed, at 0 K", "program": "dft", "known_error": "In our tests of r²SCAN on nine mostly stiff crystals without moments, the gap's dE/d ln V was on average 1.0 eV from the measured one and its dE/dP 7 meV per GPa, though a soft crystal's error per GPa can be many times that, and those tests say nothing of a magnet's slopes."}, "notes": ["Its molecules, chains or layers are only weakly bound to one another, so the modulus, and any slope per GPa, is rough.", "The remaining notes are on the crystal's structure and ground state.", "Without a U, the gap in r²SCAN+rVV10 of a compound with moments on an open d shell can be several times too narrow.", "r²SCAN+rVV10 can choose the wrong magnetic order, or give one to a crystal that really has none."], "caution": "Some of these results are doubtful; see the notes after them.", "values": {"gap_slope_with_pressure_meV_per_GPa": -3.3, "gap_slope_with_log_volume_eV": 0.08, "least_direct_gap_slope_with_log_volume_eV": 0.02, "log_moment_slope_with_log_volume": -0.01, "hydrostatic_bulk_modulus_GPa": 23.3}, "structure": {"cell": {"a": 7.548, "b": 16.246, "c": 7.995, "beta": 115.07}, "sites": [["Co", "4a", 0, 0, 0], ["C", "4e", 0, 0.3761, 0.25], ["C", "8f", 0.0098, 0.2468, 0.3387], ["C", "8f", 0.0475, 0.3576, 0.5707], ["C", "8f", 0.2256, 0.4146, 0.6538], ["O", "8f", 0.1779, 0.0741, 0.4377], ["O", "8f", 0.2444, 0.057, 0.1901], ["N", "8f", 0.0156, 0.328, 0.39], ["H", "4e", 0, 0.4424, 0.25], ["H", "8f", 0.0212, 0.1972, 0.4324], ["H", "8f", 0.0827, 0.3897, 0.9353], ["H", "8f", 0.073, 0.304, 0.6599], ["Cl", "4e", 0, 0.8983, 0.25]], "relaxed_in": "r²SCAN+rVV10", "starting_structure": "a measured one from the Crystallography Open Database"}, "ground_state": {"method": "r²SCAN+rVV10", "program": "dft", "energy_above_hull_meV_per_atom": 206, "band_gap_eV": 1.65, "magnetic_order": "ferromagnetic", "kind_of_order_is_decided_in_this_method": false}, "notes_on_the_results": {"notes": ["With 2% less and more volume (steps of 0.02 in ln V), and the shape and atoms relaxed, in the same magnetic order, the pressure changes by +0.50 and −0.44 GPa, which is a bulk modulus of 23.3 GPa. Each 1% of volume changes a by 0.54%, b by 0.36% and c by −0.02%, and the angles too.", "The r²SCAN+rVV10 gap changes by −2 meV when squeezed and by +1 meV when stretched, so dE/d ln V is 0.08 eV and dE/dP is −3.3 meV per GPa.", "The least direct gap changes by 0 meV when squeezed and by 0 meV when stretched, so its dE/d ln V is 0.02 eV and its dE/dP is −0.8 meV per GPa.", "The integral of the spin density's size, which is 0.14 μB per atom, changes by +0.02% when squeezed and by −0.02% when stretched, so d ln m/d ln V is −0.01. The net moment doesn't change.", "Its elastic constants didn't settle whether the structure is mechanically stable, and these results are for it with its symmetry kept.", "A slope of under 1 eV in the volume is within the method's error, so even its sign is unsure.", "The remaining notes are on the crystal's structure and ground state.", "The magnetic order is undecided, since the lowest states are too close to rank with confidence."]}, "run_times": {"this_property": ["r²SCAN+rVV10 relaxation in a fixed cell, 7 runs (44 atoms, 108 k-points, spin-polarised): from 40 s (1 step) to 2.3 min (8 steps) on 16 vCPUs, summing to 12 min.", "r²SCAN+rVV10 single point with band energies, 3 runs (44 atoms, 108 k-points, spin-polarised): from 27 s to 42 s (both of those: bands at 34 k-points) on 16 vCPUs (AMD EPYC), summing to 1.8 min.", "Together these used 3.7 vCPU-hours."]}}